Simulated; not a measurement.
{"formula": "Sb2(SO4)3", "space_group": "R-3c", "property": "spin–orbit splittings at the band edges", "method": {"name": "r²SCAN with spin–orbit coupling", "program": "dft", "known_error": "In our tests on 11 semiconductors with no atom heavier than tellurium, r²SCAN's split-off energies were typically 5% under the measured ones (in Carrier and Wei, arXiv:cond-mat/0403409), while its gaps are usually too narrow, and its spin splittings have had only one test against measurement (Sakano et al., arXiv:1205.3005)."}, "notes": ["The bands, and so the gap, were made self-consistent with spin–orbit coupling, with no atom moved.", "The crystal has an inversion, which with time reversal keeps every level twofold, so no band's spins are split.", "Coordinates of k are in the reciprocal axes of the conventional cell.", "The remaining notes are on the crystal's structure and ground state.", "The gap in r²SCAN is typically 20 to 30% too narrow, by our tests.", "With spin–orbit coupling a gap in r²SCAN is usually too narrow, so it needn't be nearer the real one than the gap without."], "caution": "The crystal's structure or ground state is in some doubt; see the notes after the results.", "structure": {"cell": {"a": 9.269, "c": 20.336}, "sites": [["Sb", "12c", 0, 0, 0.1477], ["S", "18e", 0.3459, 0, 0.25], ["O", "36f", -0.0008, 0.2627, 0.3104], ["O", "36f", -0.0364, 0.1468, 0.9185]], "relaxed_in": "r²SCAN", "starting_structure": "a calculated one from the Materials Project"}, "values": {"r²SCAN_gap_without_the_coupling_eV": 4.22, "r²SCAN_gap_with_the_coupling_eV": 4.11, "valence_top_at": "Γ", "conduction_bottom_at": "near k = (0.12, 0.12, 0)", "valence_spin_splitting_meV": 0, "valence_spin_splitting_coefficient_α_eV_Å": 0, "conduction_spin_splitting_meV": 0, "conduction_spin_splitting_coefficient_α_eV_Å": 0}, "ground_state": {"method": "r²SCAN", "program": "dft", "energy_above_hull_meV_per_atom": 18, "magnetic_order": "none"}, "notes_on_the_results": {"notes": ["Without the coupling, neither edge is a threefold level that lies clear of the other bands, so no split-off energy is given.", "The remaining notes are on the crystal's structure and ground state.", "The crystal's relaxation moved far from the starting structure.", "The crystal lies 18 meV per atom above another structure of this formula, one from OQMD in space group P2_1/c."]}, "run_times": {"this_property": ["r²SCAN+SOC single point with band energies (34 atoms, 3×3×3 k-mesh, with a search for the band edges over many further k-points): 12 s on 16 vCPUs (AMD EPYC)."]}}